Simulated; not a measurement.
{"title": "A matched pair for the selective deposition of Mo: Mo(PhEt)₂, with Hacac as the inhibitor, on W(110) and on Si₃N₄", "precursor": "Mo(PhEt)₂ [bis(ethylbenzene)molybdenum]", "inhibitor": "Hacac [acetylacetone (enol)]", "co-reactant": "H₂ [hydrogen]", "series": ["Selective deposition: each precursor, after Hacac [acetylacetone (enol)], on two surfaces. The first is bare W(110), and the second is amorphous Si₃N₄ with 4.3 NH₂ and 4.3 NH per nm²", "Selective deposition: Mo(PhEt)₂ [bis(ethylbenzene)molybdenum], after each inhibitor, on two surfaces. The first is bare W(110), and the second is amorphous Si₃N₄ with 4.3 NH₂ and 4.3 NH per nm²"], "method": "Plane-wave PAW DFT, on periodic slabs. Learned potentials quenched any glass and proposed the poses and paths, and r²SCAN+rVV10 refined the lowest, so it gives the structures, bond lengths and charges. The other functionals' energies are single points on those structures, with hybrids only where the slab has a gap. A lower pose or path may exist, and only a few sorts of first reaction were searched. On a layer those were up to three sorts at what is left of the surface, and one attack on the inhibitor.", "known_errors": "Such calculations failed our test of whether they predict a measured selectivity. A kinetic rule, which we fixed beforehand, turned their energies into a call of growth on one surface, on the other, or with no selectivity. It was right for 22 of 50 published cases (44%), where always saying “no selectivity” is right for 25. Of the 25 selective cases it got 6 and had 3 backwards, and it called 9 of the other 25 selective. Where all the functionals agreed it was right for 19 of 38. On 24 further cases it got 11, as does that same guess. This tests the slabs, the energies and that rule together, and says nothing of any one energy's accuracy. The simpler comparisons of rates that are given here weren't tested themselves, and neither they nor the methods' agreement should be read as a forecast of whether or where a film grows. Each surface is one small, ideal patch, which is taken to stay as it is. A rate is that of the most reactive site that was found, however scarce, so a face with few such sites can seem as reactive as one with many. Steps, grain boundaries, dirt, later reactions, the precursor's decomposition in the gas and the growth of nuclei are left out, so a ratio of first steps' rates isn't a film's selectivity. This method's transition states missed our check against measurements: r²SCAN+rVV10 put 18 of 19, mostly of small molecules on silicon and metals, lower against the gas than experiments do, and was off by 0.38 eV on average (76% of their mean size, or 3.7 decades in a rate at 250 °C), and rev-vdW-DF2 by 0.30 eV (59%). A second check judged r²SCAN+rVV10's mean errors by pass marks that we fixed beforehand. Its measurements are mostly of small molecules, and its desorptions mostly of weakly bound ones, near 200 K. The 55 free-energy barriers to desorption from metals were 22% off, mostly too high, which passes, but is no better than guessing one value for all (rev-vdW-DF2 was 30% off, mostly too low, and misses). Without Au and Ag r²SCAN+rVV10's error is 32%, which would miss. The 31 on bare oxides and graphite were 18% off, which passes (rev-vdW-DF2 was 29% off, and misses). The 20 prefactors of desorption were 1.5 decades off, mostly too high, which only just passes, but is no better than guessing one value for all. The 16 free-energy barriers to a first reaction on metals were 26% off, mostly too low, which misses (rev-vdW-DF2 was 26% off, mostly too low, and misses). The 14 free-energy barriers to a layer's decomposition on metals were 51% off, mostly too high, which misses, and is no better than guessing one value for all (rev-vdW-DF2 was 50% off, and misses). The worst was four times too high, in a perfect layer that left its fragments no free site, and 3 more layers gave no value. The 10 chances that a precursor reacts at a collision were 4.2 decades off, too high in 8, which misses, and is no better than guessing one value for all (rev-vdW-DF2 was 4.0 decades off, too high in 8, and misses). About half of those references are our estimates from the dose that saturates a face, whereas the calculation is for its best site. The 12 chances that H₂ or CH₄ reacts at a collision with a metal were 1.6 decades off, too high in 12, which passes (rev-vdW-DF2 was 1.0 decades off, too high in 10, and passes). The 43 full layers' densities were 27% off, which misses. On metals the outcome was right for 42 of 43 molecules that react on heating, and 18 of 27 that leave whole, which misses. Another 5 of its slowest cases hadn't ended. No rate was checked for a precursor of Mo, Ru or Hf, on a native oxide, or for any precursor on a layer. The Si₃N₄ slab isn't in its lowest form. The values here count from the slab as it was prepared, unless they say otherwise.", "definitions": "Energies are electronic ones, in eV, with no zero-point term. A binding energy, a top and a reaction energy count from the surface and the molecule apart, and are negative where they lie lower. A reaction's top is its highest saddle, or what stands in for one, and its products may lie higher still. Its barrier is that top above the whole molecule's bound state, as it's given. No barrier was searched between that state and the gas or a path's start, so the desorption barrier is taken as the binding's size. A reaction's values are those of the site where its path was followed, and its product may lie lower at another. A table of the fastest reaction's rates takes each method's own fastest at each temperature. But on a layer each reaction's way in from the gas was followed too, and gives the top where it's the harder step. A layer's loss counts from the intact layer, with any co-reactant apart. It's that of one of the better-held molecules, so a weaker one may go sooner, and the last ones later. A method that has no value for it is given r²SCAN+rVV10's in the fates. Those and the uptakes are a freshly dosed layer's, before any co-reactant. A star marks what is bound to the surface, and ·H a molecule or ligand that has taken up a hydrogen.", "rates": {"about": "Rates are by transition-state theory, from each named method's energies on r²SCAN+rVV10's structures, with a value for each temperature. The spread is the range of the methods' logarithms. rev-vdW-DF2 and optB88-vdW are close kin, so their agreement shows little. Gases are ideal, with their translation, rigid rotation, symmetry number and spin. Calculated vibrations are r²SCAN+rVV10's harmonic ones, of the whole molecule and of the surface's light atoms that it engages. A small imaginary one counts as real, and any under 50 cm⁻¹ is raised to that. Estimated vibrations come from a rule of ours, which turns a gas's rigid motions into soft vibrations and is fitted to calculated ones, so their prefactors are only typical ones. On 919 calculated states, most of them outside that fit, it misses the free energy's thermal part by 12% on average (about 13-fold in a rate at 280 °C), and by far more with bulky ligands, so it's shifted to match a like calculated state where there is one. For a bulky precursor that is bonded or reacting on an insulator's layer, that shift instead comes from fits of ours to how tightly its structure is held, made on about 4,000 calculated states. With each face left out in turn, they miss those states' thermal part by 5% on average (about threefold in a rate at 250 °C). They're less sure in the most crowded states, and at a top that is no saddle. On a conductor's layer the same fits are used, and are less sure, since they were made on insulators. They're corrected there by half of their mean miss on the clean face, for that precursor or else for others. Every site is taken to cover 0.2 nm², to match the calculated one, to ignore its neighbours and to trap each molecule that strikes it while it's empty. Desorption follows from that by detailed balance. “At once” marks a constant over kT/h, about 10¹³ s⁻¹, where this theory fails and no spread is given. A reaction's rate is how fast an unreacted site is converted for good, if that were its only reaction. A product can fall back until its by-product leaves, or until a further step uses it up, which is assumed to take a second. Only the time that a site spends unreacted is counted, so a rate can exceed that step's. A layer's group that leaves as a molecule counts as lost only once it's in the gas. An H atom that splits off an arriving molecule on a metal is assumed not to return. The rate includes the wait for a molecule, so it can't exceed the collisions, and methods that all reach that limit may still differ on the barrier. Tunnelling, other conformers and a weakly bound molecule's free gliding are left out, so the spread isn't the whole error. These are single steps on an ideal face, and not rates of growth.", "celsius": [150, 250, 350], "pressures_Pa": {"precursor": 10, "inhibitor": 100, "co-reactant": 100}}, "surfaces": {"W(110)": {"is": "bare W(110)", "work_function_eV": {"r²SCAN+rVV10": 4.99}}, "Si₃N₄": {"is": "amorphous Si₃N₄ with 4.3 NH₂ and 4.3 NH per nm²", "note": "This is one patch of 1.2 nm² of one glass, whose sites differ from each other and from other patches'. Its top has tetrahedra that share an edge, which may be unusually reactive.", "slab's_band_edges_from_the_vacuum_eV": {"r²SCAN+rVV10": {"highest_filled": -4.53, "lowest_empty": -0.76}, "HSE06-D3(BJ)": {"highest_filled": -5.15, "lowest_empty": -0.75}}}}, "precursor_on_the_clean_surfaces": {"W(110)": {"cell": "1.13 nm², 64 atoms before the gas, 3×3 k-points and 510 eV", "doubts": ["Some of these results are doubtful; see the notes after them."], "whole_molecule": {"held_by": "4 bonds between its Mo and the face's W and 9 bonds between its C and the face's W", "shortest_distances_Å": {"its Mo to the face's W": 2.65, "its C to the face's W": 2.22}, "its_most_stretched_bond": "Mo–C, by 135%", "bader_charge_of_the_bound_molecule_e": -1.42, "binding_energy_eV": {"r²SCAN+rVV10": -4.71, "rev-vdW-DF2": -4.07, "optB88-vdW": -3.85, "spread": "0.86 eV (18%)"}, "vibrations": "calculated", "desorption": {"log10_rate_constant_per_second": {"r²SCAN+rVV10": [-39.1, -28.1, -20.8], "rev-vdW-DF2": [-31.5, -22.0, -15.6], "optB88-vdW": [-28.8, -19.8, -13.8], "spread": [10.3, 8.3, 7.0]}}}, "fastest_reaction_by_r²SCAN+rVV10_at_250_C": {"equation": "Mo(PhEt)₂ → C₁₆H₁₉Mo* + H*, by C–H scission", "doubts": ["Its top is the highest structure on the lowest way through all that DFT's search calculated, and may be no true saddle.", "Some of these results are doubtful; see the notes after them."], "sort": "scission of one of its C–H bonds", "lengths_at_its_top_Å": {"C–H, parting": 1.53}, "bader_charge_of_the_gas's_atoms_at_its_end_e": -2.12, "reaction_energy_eV": {"r²SCAN+rVV10": -5.21, "rev-vdW-DF2": -4.49, "optB88-vdW": -4.25, "spread": "0.96 eV (18%)"}, "vibrations": "calculated", "notes_on_the_results": {"doubts": ["An approximate top stands in for its transition state, so its rate is rough.", "On its path the molecule comes near its periodic image, so the values include that contact.", "Its reaction energy is that of a lower form of the product, to which no way was calculated."]}}, "notes_on_the_results": {"doubts": ["The bound molecule comes within 1.8 Å of its periodic image, so its energy includes that contact.", "The bound molecule has a bond far longer than in the gas (Mo–C, by 135%), so it's only loosely called whole. Its binding, and the barriers that count from it, are those of a molecule that has already opened or partly come apart."]}}}, "inhibitor_on_the_clean_surfaces": {"W(110)": {"cell": "1.13 nm², 64 atoms before the gas, 3×3 k-points and 540 eV", "whole_molecule": {"held_by": "2 bonds between its O and the face's W and 6 bonds between its C and the face's W", "shortest_distances_Å": {"its O to the face's W": 2.01, "its C to the face's W": 2.2}, "its_most_stretched_bond": "C–O, by 11%", "bader_charge_of_the_bound_molecule_e": -1.36, "binding_energy_eV": {"r²SCAN+rVV10": -3.12, "rev-vdW-DF2": -2.61, "optB88-vdW": -2.42, "spread": "0.70 eV (22%)"}, "vibrations": "calculated", "desorption": {"log10_prefactor_per_second_at_250_C": 20.7, "log10_rate_constant_per_second": {"r²SCAN+rVV10": [-16.9, -9.7, -4.8], "rev-vdW-DF2": [-10.7, -4.7, -0.6], "optB88-vdW": [-8.5, -2.9, 0.9], "spread": [8.4, 6.8, 5.7]}}}, "fastest_reaction_by_r²SCAN+rVV10_at_250_C": {"equation": "Hacac → C₅H₇O₂* + H*, by C–H scission", "doubts": ["Some of these results are doubtful; see the notes after them."], "sort": "scission of one of its C–H bonds", "lengths_at_its_top_Å": {"C–H, parting": 1.46}, "bader_charge_of_the_gas's_atoms_at_its_end_e": -1.91, "barrier_eV": {"r²SCAN+rVV10": 0.19, "rev-vdW-DF2": 0.18, "optB88-vdW": 0.21, "spread": "0.03 eV (16%)"}, "vibrations": "calculated", "log10_prefactor_per_second_at_250_C": 13.2, "notes_on_the_results": {"doubts": ["Its reaction energy is that of a lower form of the product, to which no way was calculated."]}}, "log10_rate_of_the_fastest_reaction_per_site_per_second": {"r²SCAN+rVV10": [5.4, 5.4, 5.3], "rev-vdW-DF2": [5.4, 5.4, 5.3], "optB88-vdW": [5.4, 5.4, 5.3], "spread": [0.0, 0.0, 0.0]}, "other_reactions": [{"equation": "Hacac → acac* + H*, by O–H scission"}]}, "Si₃N₄": {"cell": "1.16 nm², 105 atoms before the gas, 1×1 k-points and 540 eV", "whole_molecule": {"held_by": "2 hydrogen bonds between its O and the face's H", "shortest_distances_Å": {"its O to the face's H": 2.11}, "bader_charge_of_the_bound_molecule_e": 0.0, "binding_energy_eV": {"r²SCAN+rVV10": -0.72, "rev-vdW-DF2": -0.67, "optB88-vdW": -0.85, "HSE06-D3(BJ)": -0.76, "ωB97M-V": -0.76, "spread": "0.18 eV (25%)"}, "vibrations": "calculated", "desorption": {"log10_prefactor_per_second_at_250_C": 17.4, "log10_rate_constant_per_second": {"r²SCAN+rVV10": [10.2, 11.6, 12.5], "rev-vdW-DF2": [10.8, 12.0, 12.9], "optB88-vdW": [8.6, 10.3, 11.4], "HSE06-D3(BJ)": [9.7, 11.2, 12.2], "ωB97M-V": [9.6, 11.1, 12.1], "spread": [2.2, 1.7, 1.5]}}}, "fastest_reaction_by_r²SCAN+rVV10_at_250_C": {"equation": "NH₂* + Hacac → acac* + NH₃ (one of its paths)", "doubts": ["Its top is the highest structure on the lowest way through all that DFT's search calculated, and may be no true saddle.", "Some of these results are doubtful; see the notes after them."], "sort": "condensation of its O–H with the face's N–H group", "lengths_at_its_top_Å": {"O–H, parting": 1.83, "H–N, forming": 1.02, "Si–O, forming": 1.73}, "barrier_eV": {"r²SCAN+rVV10": 1.0, "rev-vdW-DF2": 1.08, "HSE06-D3(BJ)": 1.06}, "vibrations": "calculated", "notes_on_the_results": {"doubts": ["An approximate top stands in for its transition state, so its rate is rough."]}}, "log10_rate_of_the_fastest_reaction_per_site_per_second": {"r²SCAN+rVV10": [-5.2, -4.3, -3.7], "rev-vdW-DF2": [-6.7, -5.5, -4.7], "optB88-vdW": [-4.1, -3.4, -2.9], "HSE06-D3(BJ)": [-5.5, -4.5, -3.8], "ωB97M-V": [-3.7, -3.1, -2.6], "spread": [3.0, 2.4, 2.1]}, "other_reactions": [{"equation": "Hacac → acac* + H*, by O–H scission, opening one of the face's Si–N bonds", "notes_on_the_results": {"doubts": ["At 250 °C its product mostly falls back."]}}, {"equation": "NH₂* + Hacac → acac* + NH₃ (one of its paths)"}]}}, "inhibitor_layers": {"W(110)": {"form": "a layer of C₅H₇O₂ from Hacac, held by C–W and O–W bonds (Hacac → C₅H₇O₂* + ½ H₂)", "molecules_in_the_cell": 4, "molecules_per_nm2": 2.7, "height_Å": 4.1, "bonds_to_the_face": {"C–W": {"for_each_molecule": 4.0, "mean_Å": 2.34}, "O–W": {"for_each_molecule": 4.5, "mean_Å": 2.16}}, "share_of_the_face_hidden_from_above": 0.91, "widest_opening_from_above_Å": 1.3, "widest_opening_with_one_missing_Å": 5.1, "energy_of_adding_the_first_eV": {"r²SCAN+rVV10": -3.42, "rev-vdW-DF2": -3.03, "optB88-vdW": -3.04, "spread": "0.39 eV (11%)"}, "loss_by_H₂": {"equation": "C₅H₇O₂* + H₂ → Hacac + H*", "doubts": ["Some of these results are doubtful; see the notes after them."], "top_eV": {"r²SCAN+rVV10": 0.43, "rev-vdW-DF2": 0.52, "optB88-vdW": 0.63, "spread": "0.20 eV (47%)"}, "note": "In r²SCAN+rVV10 its top is crossed far faster than this, and the rate is set by the escape of what leaves.", "reaction_energy_with_the_by_product_adsorbed_eV": {"r²SCAN+rVV10": -0.29, "rev-vdW-DF2": -0.16, "optB88-vdW": -0.09, "spread": "0.20 eV (69%)"}, "reaction_energy_with_the_by_product_in_the_gas_eV": {"r²SCAN+rVV10": 2.28, "rev-vdW-DF2": 2.05, "optB88-vdW": 2.12, "spread": "0.23 eV (10%)"}, "vibrations": "calculated", "log10_rate_per_molecule_per_second": {"r²SCAN+rVV10": [-22.6, -14.3, -8.9], "rev-vdW-DF2": [-17.8, -6.6], "optB88-vdW": [-17.8, -10.8, -7.1]}, "notes_on_the_results": {"doubts": ["Its path passes through a minimum at -1.24 eV in r²SCAN+rVV10, and its rate includes the wait there, with another state's vibrations standing in for that minimum's.", "The layer is crowded, in that its weakest molecule gains 0.5 eV less than a lone one in r²SCAN+rVV10. Any one molecule's loss can relieve that, so a fast loss may only thin the layer."]}}}, "Si₃N₄": {"form": "a layer of C₅H₇O₂ from Hacac, held by O–Si bonds, in place of some of the face's NH₂ (Hacac + NH₂* → C₅H₇O₂* + NH₃)", "molecules_in_the_cell": 4, "molecules_per_nm2": 3.4, "height_Å": 4.0, "bonds_to_the_face": {"O–Si": {"for_each_molecule": 1.0, "mean_Å": 1.68}}, "hydrogen_bonds": {"the face's N–H to its O": {"for_each_molecule": 1.0, "mean_Å": 2.02}}, "share_of_the_face_hidden_from_above": 0.93, "widest_opening_from_above_Å": 1.2, "widest_opening_with_one_missing_Å": 3.9, "face's_protons_left_in_the_cell": {"N–H": 7}, "energy_of_adding_the_first_eV": {"r²SCAN+rVV10": -0.43, "rev-vdW-DF2": -0.37, "optB88-vdW": -0.56, "HSE06-D3(BJ)": -0.5, "ωB97M-V": -0.58, "spread": "0.21 eV (49%)"}, "notes_on_the_results": {"doubts": ["By r²SCAN+rVV10 this form wouldn't be taken up in 100 s at 100 Pa and then stay for a second, between 100 and 300 °C, so the layer may not form."]}}}, "precursor_on_a_full_layer": {"W(110)": {"cell": "1.48 nm², with 140 atoms in the slab and its layer, 2×2 k-points and a cutoff of 540 eV", "whole_molecule": {"held_by": "no bond or hydrogen bond, going by distances", "shortest_distances_Å": {"its H to an inhibitor's H": 2.21}, "height_of_its_Mo_above_the_undisturbed_layer's_highest_heavy_atom_Å": 3.7, "bader_charge_of_the_bound_molecule_e": 0.15, "binding_energy_eV": {"r²SCAN+rVV10": -0.76, "rev-vdW-DF2": -0.65, "optB88-vdW": -0.94, "spread": "0.29 eV (38%)"}, "vibrations": "estimated", "desorption": {"log10_prefactor_per_second_at_250_C": 18.4, "log10_rate_constant_per_second": {"r²SCAN+rVV10": [10.7, 12.2, "at once"], "rev-vdW-DF2": [12.0, "at once", "at once"], "optB88-vdW": [8.6, 11.7]}}}, "fastest_reaction_by_r²SCAN+rVV10_at_250_C": {"equation": "Mo(PhEt)₂ → C₁₆H₁₉Mo* + H*, by C–H scission", "doubts": ["Some of these results are doubtful; see the notes after them."], "sort": "scission of one of its C–H bonds", "lengths_at_its_top_Å": {"C–H, parting": 1.54}, "barrier_eV": {"r²SCAN+rVV10": 1.82, "rev-vdW-DF2": 1.91, "optB88-vdW": 1.89, "spread": "0.09 eV (5%)"}, "top_eV": {"r²SCAN+rVV10": 1.06, "rev-vdW-DF2": 1.26, "optB88-vdW": 0.95, "spread": "0.31 eV (29%)"}, "reaction_energy_eV": {"r²SCAN+rVV10": 0.62, "rev-vdW-DF2": 0.91, "optB88-vdW": 0.74, "spread": "0.29 eV (47%)"}, "vibrations": "estimated", "log10_prefactor_per_second_at_250_C": 12.2, "notes_on_the_results": {"doubts": ["By r²SCAN+rVV10 at 250 °C its H could return within a second, so its rate holds only if that H is carried off.", "Its saddle wasn't followed down to the reactants and the products."]}}, "log10_rate_of_the_fastest_reaction_per_site_per_second": {"r²SCAN+rVV10": [-13.3, -11.3, -9.8], "rev-vdW-DF2": [-15.7, -13.2, -11.4], "optB88-vdW": [-12.1, -10.2, -9.0], "spread": [3.6, 3.0, 2.4]}}, "Si₃N₄": "It isn't given here, since this layer isn't shown to stay at any of these temperatures, by any of the methods."}, "precursor_on_a_layer_with_one_molecule_missing": {"W(110)": {"cell": "1.48 nm², with 126 atoms in the slab and its layer, 2×2 k-points and a cutoff of 540 eV", "not_searched": ["No further reaction was searched, since in the learned potential the precursor reacts freely with the face itself."], "whole_molecule": {"held_by": "bonding of its C to the face's W and bonding of its H to the face's W", "shortest_distances_Å": {"its H to the face's W": 1.94, "its C to the face's W": 2.31}, "height_of_its_Mo_above_the_undisturbed_layer's_highest_heavy_atom_Å": 0.9, "bader_charge_of_the_bound_molecule_e": -0.49, "binding_energy_eV": {"rev-vdW-DF2": -0.7, "optB88-vdW": -0.81}, "vibrations": "estimated", "desorption": {"log10_prefactor_per_second_at_250_C": 19.5, "log10_rate_constant_per_second": {"r²SCAN+rVV10": [6.7, 9.2, 10.8], "rev-vdW-DF2": [10.7, 12.4, "at once"], "optB88-vdW": [9.4, 11.4, 12.7], "spread": [4.0, 3.2, null]}}}, "fastest_reaction_by_r²SCAN+rVV10_at_250_C": {"equation": "Mo(PhEt)₂ → C₁₆H₁₉Mo* + H*, by C–H scission", "sort": "scission of one of its C–H bonds", "lengths_at_its_top_Å": {"C–H, parting": 1.44}, "barrier_eV": {"r²SCAN+rVV10": 0.05, "rev-vdW-DF2": 0.02, "optB88-vdW": 0.07, "spread": "0.05 eV"}, "top_eV": {"r²SCAN+rVV10": -0.99, "rev-vdW-DF2": -0.68, "optB88-vdW": -0.74, "spread": "0.31 eV (31%)"}, "reaction_energy_eV": {"r²SCAN+rVV10": -2.13, "rev-vdW-DF2": -1.72, "optB88-vdW": -1.81, "spread": "0.41 eV (19%)"}, "vibrations": "estimated"}, "log10_rate_of_the_fastest_reaction_per_site_per_second": {"r²SCAN+rVV10": [4.2, 4.1, 4.1], "rev-vdW-DF2": [4.2, 4.1, 3.9], "optB88-vdW": [4.2, 4.1, 4.0], "spread": [0.0, 0.0, 0.2]}}, "Si₃N₄": "It isn't given here, since this layer isn't shown to stay at any of these temperatures, by any of the methods."}}